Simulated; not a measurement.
{"material": "amorphous Ni₂₉Ti₂₇Cu₂₂P₂₂", "family": "amorphous metals", "design": {"base": "Ni", "second": "Cu", "second_percent": 22, "third": "P", "third_percent": 22, "fourth": "Ti", "fourth_percent": 27}, "nominal_atomic_percent": {"Cu": 22.0, "Ni": 29.0, "P": 22.0, "Ti": 27.0}, "method": "The learned potential PET-MAD-S 1.6 cooled 6 melts of about 100 atoms (starting temperature 1700 to 1900 K) at 19 to 21 K/ps, with its pressure corrected to DFT's, to 45% of their starting temperature, and then to 300 K in a few ps. r²SCAN then relaxed each glass's atoms and volume at 0 K. So fast a quench leaves more disorder than a real glass has, and the composition may really crystallise or unmix. VASP then calculated the cells in r²SCAN at one k-point, without spin. A cell counts as relaxed if no force is over 0.15 eV/Å. For the moduli, our DFT code relaxed the atoms of each cell further, to a tolerance of 0.01 eV/Å, in r²SCAN at one k-point, at VASP's volume and with spin treated as in VASP. In the cells that gave moduli, no atom moved by more than 0.07 Å. Our DFT code then relaxed the atoms again under each of six strains, at ±1%. A cell gives no moduli if an atom then moves by over 0.15 Å. The cells that stay elastic may be stiffer than the others. One k-point is coarse for a metal, so a finer mesh could move the moduli either way. The moduli are Voigt's averages, an upper bound. Neighbours are counted within the mean of their solid-angle shells (but within 0.4 Å of the sum of their covalent radii for a pair of B or P with B, Si, P or Ge), and their means are over the atoms. The mean bond length averages each kind of bond's median. In the list of neighbours alone, the pairs of Ti with any metal are instead counted up to the first minimum in each pair's radial distribution function, pooled over our metallic glasses: 3.60 Å for Cu–Ti, 3.56 Å for Ni–Ti and 3.84 Å for Ti–Ti. Those minima are broad, and cutoffs that were 0.1 Å shorter would lower the count around Ti by 3%. The longest of those pairs needn't touch. The solid-angle shells leave out a large atom's furthest neighbours, so the mean coordination number is under this list's average of 12.4, and the mean bond length is shorter than it would be over this list's pairs. Counts up to those minima weren't in the check against measurements. The formation energy is from the elements' crystals and molecules, whose runs had their own cutoff and k-meshes, with no correction.", "check_against_measurements": {"summary": "Against measurements on amorphous metals, this method's mean error, and its root-mean-square error in a change, were: density 3% high and 9% (31 cases); Young's modulus 9% low and 17% (58 cases, and 2 with no value). Over amorphous materials of all sorts, they were 1% high and 2% for 50 bond lengths, and 1% high and 13% for 53 coordination numbers. No formation energy or thermal conductivity was compared. Magnetisations were compared almost only for alloys rich in Fe, Co and Ni. The spins start parallel, so a dilute alloy can keep a moment here and really be no ferromagnet, as Co₄₅Y₅₅ did, with 0.12 T. Moduli for which DFT relaxed the atoms under strain, as here, weren't compared with measurements. In those that were, a learned potential proposed how the atoms shift, which relaxes them less fully, and so gives stiffer values. So this record's method is probably further below measured moduli, on average, than that comparison shows.", "properties": {"density": {"bar": "missed, with an error in a change of 9%, against a bar of 5.5% and 80% for predicting no change", "least_change_taken_as_resolved": "10%"}, "Young's modulus": {"bar": "unchecked", "least_change_taken_as_resolved": "22%"}}}, "density_g_per_cm3": {"mean": 6.553, "standard_error": 0.01, "cells": 6}, "youngs_modulus_gpa": {"mean": 115.335, "standard_error": 5.222, "cells": 4}, "mean_coordination": {"mean": 11.517, "standard_error": 0.066, "cells": 6}, "mean_bond_length_angstrom": {"mean": 2.601, "standard_error": 0.004, "cells": 6}, "formation_energy_ev_per_atom": {"mean": -0.518, "standard_error": 0.005, "cells": 6}, "reuss_lower_bound_on_youngs_modulus_gpa": 104.09, "neighbours": {"Cu": {"Cu": {"number": 3.955, "median_distance_angstrom": 2.527}, "Ni": {"number": 2.932, "median_distance_angstrom": 2.558}, "P": {"number": 1.795, "median_distance_angstrom": 2.42}, "Ti": {"number": 3.477, "median_distance_angstrom": 2.836}}, "Ni": {"Cu": {"number": 2.224, "median_distance_angstrom": 2.558}, "Ni": {"number": 2.943, "median_distance_angstrom": 2.58}, "P": {"number": 2.172, "median_distance_angstrom": 2.253}, "Ti": {"number": 4.448, "median_distance_angstrom": 2.713}}, "P": {"Cu": {"number": 1.795, "median_distance_angstrom": 2.42}, "Ni": {"number": 2.864, "median_distance_angstrom": 2.253}, "Ti": {"number": 4.439, "median_distance_angstrom": 2.538}}, "Ti": {"Cu": {"number": 2.833, "median_distance_angstrom": 2.836}, "Ni": {"number": 4.778, "median_distance_angstrom": 2.713}, "P": {"number": 3.617, "median_distance_angstrom": 2.538}, "Ti": {"number": 4.741, "median_distance_angstrom": 3.226}}}, "notes_on_the_results": {"remarks": ["Cell 1 gave no elastic constants. An atom moved by over 0.15 Å under a strain of 1%, which doesn't count as elastic.", "Cell 5 gave no elastic constants. An atom moved by over 0.15 Å under a strain of 1%, which doesn't count as elastic."]}, "run_times": ["tight r²SCAN relaxation in our DFT code, 6 runs (100 atoms): 29 to 57 s each on 16 vCPUs (AMD EPYC, Intel Xeon).", "r²SCAN relaxations in our DFT code at a strain of each sign, 27 runs (100 atoms): 56 to 171 s each on 16 vCPUs (AMD EPYC, Intel Xeon)."]}